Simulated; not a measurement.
{"formula": "NaVSe2F2", "space_group": "P2_1", "property": "band gap", "method": {"name": "HSE06, without phonons or spin–orbit coupling", "program": "dft", "known_error": "In our tests HSE06 left no gap in two magnets that are measured to have one of about 1 eV or more."}, "notes": ["The calculation keeps the crystal's symmetry, so it could miss a gap that needs orbitals or charges to order, or atoms to pair.", "The remaining notes are on the crystal's structure and ground state.", "Without a U, r²SCAN can turn an insulating oxide or halide with moments into a metal.", "r²SCAN can give a metal moments that are too large, or that the real one lacks, and can choose the wrong order."], "caution": "Some of these results are doubtful; see the notes after them.", "structure": {"cell": {"a": 6.287, "b": 4.91, "c": 8.627, "beta": 116.86}, "sites": [["Na", "2a", 0.028, 0, 0.1801], ["V", "2a", 0.4679, 0.8316, 0.8257], ["Se", "2a", 0.4798, 0.3305, 0.8657], ["Se", "2a", 0.4317, 0.8242, 0.512], ["F", "2a", 0.145, 0.8281, 0.7323], ["F", "2a", 0.1967, 0.3305, 0.0897]], "relaxed_in": "r²SCAN", "starting_structure": "a calculated one from the Open Quantum Materials Database"}, "values": {"band_gap_eV": 0.0}, "ground_state": {"method": "r²SCAN", "program": "dft", "energy_above_hull_meV_per_atom": 195, "band_gap_eV": 0.0, "magnetic_order": "antiferromagnetic"}, "notes_on_the_results": {"notes": ["HSE06's state is the lower of two that were found with the d or f orbitals filled differently, by 5 meV per atom.", "The remaining notes are on the crystal's structure and ground state.", "The crystal's relaxation moved far from the starting structure."]}, "run_times": {"this_property": ["HSE06 single point with band energies, 2 runs (24 atoms, 36 k-points, bands at 6 k-points, spin-polarised): 3.0 to 4.0 min each on 32 vCPUs (Intel Xeon).", "PBEsol+U single point, 2 runs (24 atoms, 9 k-points, spin-polarised): 34 to 50 s each on 4 vCPUs (Intel Xeon).", "PBEsol+U search for the lowest filling of the orbitals (24 atoms, 9 k-points, spin-polarised, light settings): 24 min on 4 vCPUs (Intel Xeon).", "Together these used 5.5 vCPU-hours."]}}